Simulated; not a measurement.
{"formula": "ZrNi9In2", "space_group": "R-3m", "property": "Bader charges", "method": {"name": "r²SCAN, with Bader's analysis of the density", "program": "our DFT code", "known_error": "In our tests on over 100 crystals, our DFT code's and VASP's mean charges of an element differed by 0.01 e in the median, and by about 0.3 e at most, in perchlorates, where our DFT code's match a calculation with all the electrons."}, "notes": ["Sites are numbered by element in the order of the structure's list, and are given only where an element's atoms differ by 0.05 e or more.", "A Bader charge is not an oxidation state: in a salt it's usually smaller, and in an alloy it also counts how the atoms share the space.", "Our own script averages the atoms' charges, and gives any maximum of the density on a bond between two like atoms of a non-metal or metalloid to those atoms.", "Electrons between the atoms, as in an electride, count as an atom's unless the density has a maximum there."], "caution": "The crystal's structure or ground state is in some doubt; see the notes after the results.", "structure": {"cell": {"a": 4.794, "c": 23.424}, "sites": [["Zr", "3a", 0, 0, 0], ["Ni", "3b", 0, 0, 0.5], ["Ni", "6c", 0, 0, 0.334], ["Ni", "18h", 0.1653, 0.8347, 0.2506], ["In", "6c", 0, 0, 0.1393]], "relaxed_in": "r²SCAN", "starting_structure": "a calculated one from the Alexandria database"}, "values": {"mean_charges_e": {"Zr": 1.76, "Ni": -0.32, "In": 0.54}, "charges_of_unlike_sites_e": {"Ni1": -0.28, "Ni2": -0.37, "Ni3": -0.3}, "mean_basin_volumes_Å3": {"Zr": 13.6, "Ni": 12.2, "In": 16.0}}, "ground_state": {"method": "r²SCAN", "program": "our DFT code", "energy_above_hull_meV_per_atom": 49, "magnetic_order": "ferromagnetic"}, "notes_on_the_results": {"notes": ["The remaining notes are on the crystal's structure and ground state.", "DFT often gives a metal weak moments that the real one lacks, so this one's may not be real."]}, "run_times": {"this_property": ["Our DFT code, r²SCAN single point with Bader charges (12 atoms, 784 k-points, spin-polarised): 52 s on 16 vCPUs (AMD EPYC)."]}}